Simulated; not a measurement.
{"formula": "Rb2PtTe2", "space_group": "Immm", "property": "lattice thermal conductivity", "of": {"temperature_K": 600}, "method": {"name": "the phonons' Boltzmann equation with three-phonon, four-phonon and isotope scattering, and wave-like tunnelling between branches, on forces from r²SCAN+rVV10", "program": "The DFT code, phono3py 4.13 and FourPhonon 1.3, with our own scripts for the force constants", "known_error": "In our tests near 300 K, some in PBEsol, crystals that were too anharmonic for this method or had imaginary modes came out at 0.3 to 4 times the measured value."}, "notes": ["The crystal is taken as perfectly ordered, and any mixing of its elements on one kind of site, as in a solid solution, would usually lower the conductivity, and greatly if their masses differ widely.", "Wavevectors q are in the reciprocal axes of the conventional cell.", "The values leave out spin–orbit coupling.", "The remaining notes are on the crystal's structure and ground state.", "Without spin–orbit coupling, a narrow gap in r²SCAN+rVV10 of a compound of Sb, Te, Hg or Tl can be too wide as well as too narrow."], "caution": "Some of these results are doubtful; see the notes after them.", "structure": {"cell": {"a": 3.998, "b": 8.076, "c": 10.631}, "sites": [["Rb", "4i", 0, 0, 0.2976], ["Pt", "2b", 0, 0.5, 0.5], ["Te", "4g", 0, 0.216, 0]], "relaxed_in": "r²SCAN+rVV10", "starting_structure": "a calculated one from the Materials Project"}, "values": {"conductivity_W_per_m_K": null}, "ground_state": {"method": "r²SCAN+rVV10", "program": "dft", "energy_above_hull_meV_per_atom": 0, "magnetic_order": "none"}, "notes_on_the_results": {"notes": ["The conductivity isn't settled, since in displacements as large as thermal motion's at 600 K the cubic forces are 31.4% of the harmonic ones, and we trust force constants of the lattice at rest only up to 30%. Its phonons' widths are on average 5.7% of their frequencies. The fitted force constants give no imaginary phonon.", "The solution itself came to 0.89 W/(m K), as a mean over directions. That and the figures below may be far off, and count as no values. In our tests, crystals that were too anharmonic mostly came out at 0.4 to 0.9 times their measured conductivities, but CuI at 4 times. The force constants were fitted to the forces in 138 randomly displaced supercells, with Born charges found by perturbation theory with r²SCAN.", "By direction, the solution came to 1.58 W/(m K) along a, 0.52 along b and 0.57 along c.", "The heat capacity is 1.20 MJ/(m³ K). In displacements as large as classical thermal motion's, the cubic forces are 31% of the harmonic ones. The strongest bonds set that figure, which says little of a loosely held atom. Over all the modes, most of which carry little heat, the phonons' widths are on average 5.7% of their frequencies. Four-phonon collisions make 23% of the scattering of those that carry the heat.", "Half of the heat is carried by phonons below 30 cm⁻¹, and nine tenths below 70, in a spectrum that reaches 185. Half is carried by free paths of over 9.7 nm, in modes that hold 1.5% of the heat capacity. Half is carried by phonons that are faster than 1.7 km/s, and half by those that live longer than 5.0 ps. These medians follow whichever modes still carry the heat, so more scattering can raise them. Those figures are of the mean over directions. In the worst one, half of the heat is carried by modes that hold 0.65% of the heat capacity, and the carriers' velocities have a median component that way of 1.0 km/s, and their lifetimes a median of 5.8 ps. In the best, those are 0.82%, 1.9 km/s and 4.5 ps.", "By frequency, in steps of 10 cm⁻¹ from zero, the shares of the heat are 6, 30, 14, 16, 11, 7, 6, 4 and 2%, with 5% above 90. By branch, counted from the lowest at each wavevector, the first 6 carry 26, 25, 27, 5, 4 and 3%, and the other 9 together 10%.", "These are the 8 modes with the largest shares of the heat on this mesh of 2,646 wavevectors, each with its number of equivalent wavevectors, its frequency, speed and lifetime, and their joint share: branch 3 at q = (1/21, 0, 0), ×2, 15 cm⁻¹, 3.8 km/s, 84 ps, 4.5%; branch 3 at q = (1/21, 0, 1/7), ×4, 16 cm⁻¹, 3.5 km/s, 40 ps, 3.6%; branch 2 at q = (1/21, 0, 2/7), ×4, 15 cm⁻¹, 3.4 km/s, 33 ps, 2.1%; branch 2 at q = (1/21, 0, 1/7), ×4, 11 cm⁻¹, 2.2 km/s, 42 ps, 1.5%; branch 2 at q = (0, 1/9, 1/7), ×4, 9 cm⁻¹, 1.4 km/s, 110 ps, 1.5%; branch 3 at q = (0, 0, 1/7), ×2, 12 cm⁻¹, 2.6 km/s, 48 ps, 1.4%; branch 3 at q = (0, 1/9, 0), ×2, 11 cm⁻¹, 2.4 km/s, 53 ps, 1.4%; branch 3 at q = (2/21, 0, 1/7), ×4, 30 cm⁻¹, 3.5 km/s, 16 ps, 1.1%. The modes nearest Γ also stand for the longer waves that the mesh misses, so their shares, and those of the lowest frequencies, depend on the mesh. The four-phonon rates are sampled at random, so the lifetime and share of a mode that is scattered mostly that way can be far off.", "It would be 32% higher without four-phonon scattering, the same with one isotope of each element, and 2% lower by relaxation times, which treat every collision as resisting the flow. Tunnelling between modes gives 9% of it, or 0.08 W/(m K), which is left out of the shares of the heat above. Our own correction for the longest sound waves, which phono3py's mesh samples poorly, gives 7% of the conductivity. In grains of 100 nm, whose walls scatter every phonon, it is 0.73 W/(m K), or 82% as much. That includes 0.08 W/(m K) of tunnelling, which was calculated again with the walls' scattering added to the modes' widths. Of the heat in those grains, tunnelling aside, half is carried below 33 cm⁻¹ and nine tenths below 75, and the lowest three branches carry 73%. With tunnelling, the conductivity within such a grain is 1.28 W/(m K) along a, 0.43 along b and 0.46 along c. Tunnelling isn't calculated again for the mean values without four-phonon scattering and with one isotope of each element, but is held at 0.08 W/(m K).", "By the fitted force constants, the lowest optical mode at Γ is 41 cm⁻¹, with 59% of its kinetic energy on Te and 41% on Rb; and the lowest mode of the waves that double the cell, at the zone-boundary point q = (0, 0, 1), is 9 cm⁻¹, moving the atoms mostly along a, with 44% of its kinetic energy on Te, 31% on Pt and 25% on Rb. Under 40 cm⁻¹ the fit can be off by tens of cm⁻¹, and can hide a weak instability. A mode can be low because its atoms are heavy, so these shares needn't show which atom is held most loosely.", "At 600 K its phonons are strongly damped. Heat then also shifts their frequencies, which is left out, and can change the value by a third or more.", "A separate calculation of its harmonic spectrum, by frozen waves, found no imaginary mode at its own wavevectors."]}, "run_times": {"this_property": ["Drawing of randomly displaced supercells: 1 s on 4 vCPUs (AMD EPYC).", "r²SCAN+rVV10 single point, 72 runs: from 16 s (20 atoms, 2×2×2 k-mesh) to 26 s (25 atoms, 2×2×2 k-mesh) on 4 vCPUs (AMD EPYC), summing to 26 min.", "r²SCAN+rVV10 single point, 70 runs: from 9 s (25 atoms, 9 k-points) to 22 s (30 atoms, 18 k-points) on 16 vCPUs (AMD EPYC), summing to 13 min.", "r²SCAN DFPT permittivity and Born charges with their ground state (5 atoms, 96 k-points, further k-points of its own for the field's response): 53 s on 4 vCPUs (Intel Xeon 6975P-C).", "phono3py and FourPhonon, phonon Boltzmann transport with three-phonon scattering and randomly sampled four-phonon processes, after a fit of force constants to given forces (5 atoms, 2,646 three-phonon q-points): 5.7 min on 16 vCPUs (AMD EPYC).", "Together these used 6.9 vCPU-hours."]}}